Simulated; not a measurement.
{"title": "HBr turning OH into H₂O, on bare amorphous HfO₂ (after 1 HBr)", "sort": "an anion's removal by an acid", "process": "chemical etching, by neutral molecules or atoms in a vacuum, with no ions, light or solvent", "equation": "*Hf + *OH + HBr(g) → *Hf–Br + H₂O(g)", "notation": "A star marks an atom that is bound to the rest of the solid, a dot a dangling bond, and (g) one molecule or atom in the gas. A cation is written with every halogen that touches it, shared ones included, and without its other anions, so that isn't its valence.", "surface": "bare amorphous HfO₂. The surface had already been through *Hf + *O + HBr(g) → *Hf–Br + *O–H. Each earlier step gave the lowest such product that a search found, whatever its barrier.", "molecules": ["HBr, hydrogen bromide"], "series": [{"series": "A molecule parts over two of the surface's atoms (the etchant: HBr; the proton's relay: none; the earlier steps: 1 × HBr on one anion; the atoms to which its halves are drawn: a cation and OH)", "what_changes": "the surface and its site", "here": "bare amorphous HfO₂; Hf and OH"}, {"series": "A molecule parts over two of the surface's atoms (the etchant: HX; the proton's relay: none; the surface: bare amorphous HfO₂; the earlier steps: 1 × HX on one O; the atoms to which its halves are drawn: Hf and OH)", "what_changes": "the halogen X", "here": "Br"}], "method": {"slab": "The slab was cut from a glass that the learned potential PET-MAD-S 1.6 quenched from the melt, and that r²SCAN+rVV10 relaxed to zero stress. Its lower part is held, and carries three split water molecules. That potential placed the water, and annealed the slab, and r²SCAN+rVV10 then chose among several forms. For this record DFT relaxed all but the 49 held atoms of the slab's 95 (Hf₂₈H₇O₅₉Br), in a periodic cell of 11.05 by 10.82 Å at 92° (1.19 nm²) that is 27.5 Å high.", "dft": "Plane-wave PAW DFT, with a cutoff of 540 eV (around which the plane waves fade out), the Γ point alone, Gaussian smearing of 0.01 eV and a dipole correction. Each gas is one molecule in a box, at the same cutoff. Structures were converged on r²SCAN+rVV10's own forces, to 0.03 eV/Å unless a doubt says otherwise, by our optimiser, in which a learned potential only chooses the next point. Each energy is then a single point with a search for lower electronic states, magnetic ones included. The values in HSE06-D3(BJ), rev-vdW-DF2, RPBE and ωB97M-V are such single points on r²SCAN+rVV10's structures, and not those methods' own minima or saddles. RPBE has no dispersion term, so can put a state that dispersion binds, as it does a large adsorbed molecule, far too high.", "search": "Paths were searched with the potential PET-MAD (PET-MAD-S 1.6, learned from r²SCAN without spin), with D3(BJ) added. From 4 choices of reacting atoms it relaxed 112 poses with the bonds half made, tried to climb from 16 of them to saddles, and drove the bonds from 10 other starts, and found 13 paths, repeats included. The choices were of these sorts: over two bonded atoms; over two atoms that aren't bonded. 4 of the lowest paths were then tried in DFT. The record gives one that runs downhill from the gas if there is one, and otherwise the lowest, preferring those without side reactions. Each saddle has a negative curvature in DFT, and was followed down on both sides. A lower path, or another reaction altogether, may exist. Any barrier between the gas and the path's start wasn't searched for in DFT. Beside those counts, a second search from 34 new starts, with another learned potential, offered DFT two further paths. The lowest product was also sought by a second search, from new starts.", "zero_point_terms": "They are harmonic, from the vibrations of 12 atoms at and around the reacting bonds, with all the others held.", "warnings": "The optimiser's points go through the program's interface for dynamics, which can warn of a trajectory's energy whenever the search jumps to an unrelated structure. A real change of electronic state at a given structure shows against its single point, and is then listed as a doubt."}, "known_errors": ["This sort of step hasn't been checked against measurements. Where 17 saddles from the same search were set against experiments, mostly for small molecules on silicon and metals, r²SCAN+rVV10's energy from the gas was off by 0.38 eV on average (70% of their mean size), and too low in 16.", "In a random 44 steps with a whole barrier, a harder search from another seed moved that by a mean 0.04 eV (3%), and lowered no highest saddle by over 0.05 eV, but in two it found only a barrier 0.3 or 0.5 eV (5 or 48%) higher. Of eight with a partial or stray path, it lowered one by 1.05 eV (75% of those barriers' mean). Of 11 with no barrier, it gave a saddle in one. ", "Energies are electronic ones, extrapolated to no smearing, with no zero-point, thermal or entropy terms and no spin–orbit coupling. They hold for this slab and coverage, and the slab's size wasn't varied for this case.", "A surface that earlier steps prepared may not be in its lowest form. "], "doubts": ["This is one patch of 1.2 nm² of one glass, whose sites differ from each other and from other patches'.", "Some of these results are doubtful; see the notes after them."], "reacting_bonds": {"mechanism_searched": "The molecule's Br goes to Hf. Its H goes to OH, which leaves as H₂O.", "site_and_mechanism": "over two bonded atoms", "bonds_to_form": ["Hf84–Br96", "O83–H97"], "bonds_to_break": ["Br96–H97"], "bonds_free_to_break_or_stay": ["O83–Hf64", "O83–Hf69", "O83–Hf84"]}, "outcome": "One saddle was found on the path. The step's largest rise is from the adsorbed complex to the products apart. Once what leaves is taken away, Br96 moves by 2.0 Å and bonds to Hf69 and Hf64. No path with both motions was calculated, and one may rise higher.", "values": [{"quantity": "barrier", "definition": "The energy of the saddle less that of the adsorbed complex. The path itself starts 0.37 eV above the latter, and no barrier between those two was calculated.", "eV": {"r²SCAN+rVV10": 1.45, "HSE06-D3(BJ)": 1.45, "rev-vdW-DF2": 1.43, "RPBE": 1.45, "ωB97M-V": 1.61}, "agreement": "The slab's 4 methods with dispersion span 0.18 eV, or 12% of r²SCAN+rVV10's value.", "zero_point_term_to_add_eV": {"r²SCAN+rVV10": -0.04}}, {"quantity": "saddle's energy from the gas", "definition": "The energy of the saddle less that of the reactants apart. It's negative where the saddle lies below the gas's level.", "eV": {"r²SCAN+rVV10": 0.74, "HSE06-D3(BJ)": 0.69, "rev-vdW-DF2": 0.83, "RPBE": 1.37, "ωB97M-V": 0.93}, "agreement": "The slab's 4 methods with dispersion agree on the sign, and span 0.24 eV, or 32% of r²SCAN+rVV10's value. RPBE, without dispersion, has the same sign as r²SCAN+rVV10.", "zero_point_term_to_add_eV": {"r²SCAN+rVV10": 0.0}}, {"quantity": "reverse barrier", "definition": "The energy of the saddle less that of the path's end.", "eV": {"r²SCAN+rVV10": 0.73, "HSE06-D3(BJ)": 0.75, "rev-vdW-DF2": 0.61, "RPBE": 0.33, "ωB97M-V": 0.86}, "agreement": "The slab's 4 methods with dispersion span 0.25 eV, or 34% of r²SCAN+rVV10's value.", "zero_point_term_to_add_eV": {"r²SCAN+rVV10": -0.15}}, {"quantity": "largest rise", "definition": "Each method's own largest rise from one state to a later one, between the reactants and the products, among the states that it calculated. In r²SCAN+rVV10 it's from the adsorbed complex to the products apart. In r²SCAN+rVV10 its surface after the step lies 0.50 eV above the lowest product found, so a better way to the gas may need up to that much less.", "eV": {"r²SCAN+rVV10": 1.59, "HSE06-D3(BJ)": 1.45, "rev-vdW-DF2": 1.56, "RPBE": 1.45, "ωB97M-V": 1.61}, "agreement": "The slab's 4 methods with dispersion span 0.16 eV, or 10% of r²SCAN+rVV10's value.", "zero_point_term_to_add_eV": {"r²SCAN+rVV10": 0.0}}, {"quantity": "adsorption energy", "definition": "The energy of the adsorbed complex less that of the reactants apart. It's negative where the gas binds, before it reacts. Only places near the reacting sites were searched.", "eV": {"r²SCAN+rVV10": -0.71, "HSE06-D3(BJ)": -0.75, "rev-vdW-DF2": -0.61, "RPBE": -0.08, "ωB97M-V": -0.68}, "agreement": "The slab's 4 methods with dispersion agree on the sign, and span 0.14 eV, or 20% of r²SCAN+rVV10's value. RPBE, without dispersion, has the same sign as r²SCAN+rVV10.", "zero_point_term_to_add_eV": {"r²SCAN+rVV10": 0.05}}, {"quantity": "reaction energy", "definition": "The energy of the products apart less that of the reactants apart. It's negative where the step releases energy. The surface after was relaxed from this path's end, and may not be in its lowest form.", "eV": {"r²SCAN+rVV10": 0.88, "HSE06-D3(BJ)": 0.69, "rev-vdW-DF2": 0.95, "RPBE": 1.31, "ωB97M-V": 0.86}, "agreement": "The slab's 4 methods with dispersion agree on the sign, and span 0.26 eV, or 30% of r²SCAN+rVV10's value. RPBE, without dispersion, has the same sign as r²SCAN+rVV10.", "zero_point_term_to_add_eV": {"r²SCAN+rVV10": 0.05}}, {"quantity": "reaction energy to the lowest product found", "definition": "The same equation's energy, to the lowest product of a separate search over sites and conformers, which a learned potential proposed and DFT relaxed. No path to that product was calculated. This case's series take this value. Its route or site: over two bonded atoms. In it Hf64 is bonded to O82, O58, O75, O68, O57, O46 and Br96; Hf69 is bonded to O76, O80, O40, O57, O67, O54 and Br96; Hf84 is bonded to O81, O68, O78, O54, Br94 and Br96; Br96 is bonded to Hf69, Hf84 and Hf64.", "eV": {"r²SCAN+rVV10": 0.38, "HSE06-D3(BJ)": 0.17, "rev-vdW-DF2": 0.45, "RPBE": 0.64, "ωB97M-V": 0.4}, "agreement": "The slab's 4 methods with dispersion agree on the sign, and span 0.28 eV, or 74% of r²SCAN+rVV10's value. RPBE, without dispersion, has the same sign as r²SCAN+rVV10."}, {"quantity": "reaction energy before anything leaves", "definition": "The energy of the path's end less that of the reactants apart.", "eV": {"r²SCAN+rVV10": 0.01, "HSE06-D3(BJ)": -0.06, "rev-vdW-DF2": 0.22, "RPBE": 1.04, "ωB97M-V": 0.07}, "agreement": "The slab's 4 methods with dispersion disagree on the sign, and span 0.28 eV.", "zero_point_term_to_add_eV": {"r²SCAN+rVV10": 0.15}}, {"quantity": "desorption energy of what leaves", "definition": "The energy of the products apart less that of the path's end. It includes the surface's relaxation afterwards, and no barrier to it was searched for. In r²SCAN+rVV10 its surface after the step lies 0.50 eV above the lowest product found, so a better way to the gas may need up to that much less.", "eV": {"r²SCAN+rVV10": 0.87, "HSE06-D3(BJ)": 0.75, "rev-vdW-DF2": 0.73, "RPBE": 0.26, "ωB97M-V": 0.79}, "agreement": "The slab's 4 methods with dispersion agree on the sign, and span 0.14 eV, or 16% of r²SCAN+rVV10's value. RPBE, without dispersion, has the same sign as r²SCAN+rVV10.", "zero_point_term_to_add_eV": {"r²SCAN+rVV10": -0.1}}], "rate_constants": {"about": "log₁₀ of rates in s⁻¹ over one saddle at one site, by harmonic transition-state theory. Each takes its method's energies, and r²SCAN+rVV10's quantum vibrations of the atoms that the zero-point terms cover, with those under 50 cm⁻¹ raised to that. The spread is that of the methods with dispersion. It isn't the whole error, since tunnelling, other paths, anharmonic motion and the other atoms' entropy are left out. None is given where a barrier is too low for the theory, or from a molecule that the method binds by under 3kT. They haven't been checked against measurements, and aren't rates of growth or etching.", "tables": [{"of": "From the gas over the saddle. It's for a free site and an ideal gas at 1 Torr, and holds while adsorbed molecules mostly desorb again. None is given where they would mostly fill the site. The products lie above this saddle, so the whole step can be far slower.", "rates": [{"celsius": 25, "log10_per_second": {"r²SCAN+rVV10": null, "HSE06-D3(BJ)": null, "rev-vdW-DF2": -11.5, "RPBE": -20.8, "ωB97M-V": null}}, {"celsius": 250, "log10_per_second": {"r²SCAN+rVV10": -4.6, "HSE06-D3(BJ)": -4.2, "rev-vdW-DF2": -5.5, "RPBE": -10.8, "ωB97M-V": -6.5}, "spread_in_decades": 2.3}, {"celsius": 600, "log10_per_second": {"r²SCAN+rVV10": -1.6, "HSE06-D3(BJ)": -1.4, "rev-vdW-DF2": -2.2, "RPBE": -5.3, "ωB97M-V": -2.7}, "spread_in_decades": 1.3}]}, {"of": "From the adsorbed complex over the saddle. The molecule can desorb instead, so this doesn't rank gases by how readily they react. The products lie above this saddle, so the whole step can be far slower.", "rates": [{"celsius": 25, "log10_per_second": {"r²SCAN+rVV10": -11.3, "HSE06-D3(BJ)": -11.3, "rev-vdW-DF2": -11.1, "RPBE": null, "ωB97M-V": -14.0}, "spread_in_decades": 2.9}, {"celsius": 250, "log10_per_second": {"r²SCAN+rVV10": -1.1, "HSE06-D3(BJ)": -1.0, "rev-vdW-DF2": -0.9, "RPBE": null, "ωB97M-V": -2.6}, "spread_in_decades": 1.7}, {"celsius": 600, "log10_per_second": {"r²SCAN+rVV10": 4.4, "HSE06-D3(BJ)": 4.4, "rev-vdW-DF2": 4.5, "RPBE": null, "ωB97M-V": 3.5}, "spread_in_decades": 1.0}]}, {"of": "Backwards from the path's end over the saddle. The molecule can desorb instead, so this doesn't rank gases by how readily they react.", "rates": [{"celsius": 25, "log10_per_second": {"r²SCAN+rVV10": 3.0, "HSE06-D3(BJ)": 2.6, "rev-vdW-DF2": 5.0, "RPBE": 9.7, "ωB97M-V": 0.7}, "spread_in_decades": 4.3}, {"celsius": 250, "log10_per_second": {"r²SCAN+rVV10": 7.3, "HSE06-D3(BJ)": 7.1, "rev-vdW-DF2": 8.4, "RPBE": 11.1, "ωB97M-V": 6.0}, "spread_in_decades": 2.4}, {"celsius": 600, "log10_per_second": {"r²SCAN+rVV10": 9.6, "HSE06-D3(BJ)": 9.5, "rev-vdW-DF2": 10.3, "RPBE": null, "ωB97M-V": 8.9}, "spread_in_decades": 1.4}]}]}, "states": {"about": "All of these are r²SCAN+rVV10's, unless a key names another method. An atom's number is its place in the cell, and a bonded neighbour is any atom within about 1.3 times the sum of the covalent radii, which at a saddle can be a mere contact. Energies count from the surface before the step, with any arriving gas far away. An imaginary wavenumber is from DFT's curvature along a direction that the optimiser's model gave, so its size is a lower limit. Stiff vibrations are the harmonic ones above 1300 cm⁻¹, of the atoms around the reacting bonds alone. A slab's gap and edges are those of the whole thin slab at its k-points, surface states and underside included, so they aren't the material's own. Where a molecule has no bound empty level, its LUMO is a state of its box. The dipole is the whole cell's, and is positive where its positive end is on top.", "in_order": [{"state": "the surface before the step", "is": "a minimum", "lengths_Å": {"O83–Hf64": 2.4, "O83–Hf69": 2.21, "O83–Hf84": 2.34}, "stiff_vibrations_per_cm": [3739], "bonded_neighbours_Å": {"Hf64": "O82 1.99, O58 2.07, O57 2.19, O68 2.21, O75 2.21, O46 2.35, O83 2.40", "Hf69": "O76 2.07, O80 2.09, O40 2.11, O57 2.15, O83 2.21, O67 2.23, O54 2.28", "O83": "H95 0.97, Hf69 2.21, Hf84 2.34, Hf64 2.40", "Hf84": "O81 1.97, O68 2.03, O78 2.18, O54 2.22, O83 2.34, Br94 2.54"}, "bader_charges_e": {"Hf64": 2.71, "Hf69": 2.72, "O83": -1.34, "Hf84": 2.63}, "gap_eV": {"r²SCAN+rVV10": 4.33, "HSE06-D3(BJ)": 5.26}, "band_edges_from_the_vacuum_eV": {"r²SCAN+rVV10": {"highest_filled": -7.28, "lowest_empty": -2.94}, "HSE06-D3(BJ)": {"highest_filled": -7.82, "lowest_empty": -2.56}}, "dipole_e_Å": -0.53}, {"state": "the arriving gas", "is": "a molecule of HBr", "lengths_Å": {"Br96–H97": 1.42}, "stiff_vibrations_per_cm": [2637], "bonded_neighbours_Å": {"Br96": "H97 1.42", "H97": "Br96 1.42"}, "bader_charges_e": {"Br96": -0.13, "H97": 0.13}, "homo_lumo_gap_eV": {"r²SCAN+rVV10": 6.8, "HSE06-D3(BJ)": 7.31}}, {"state": "the adsorbed complex", "is": "a minimum off the path, the lowest that was found with the gas whole, which may lie at another site", "energy_eV": -0.71, "lengths_Å": {"Br96–H97": 1.46, "Br96–Hf79": 2.91, "H97–Br94": 2.44}, "stiff_vibrations_per_cm": [2128, 3749], "bonded_neighbours_Å": {"Hf79": "O51 1.98, O75 2.05, O65 2.09, O78 2.11, O53 2.16, O81 2.57, Br96 2.91", "Br94": "Hf84 2.61", "Br96": "H97 1.46, Hf79 2.91", "H97": "Br96 1.46"}, "bader_charges_e": {"Hf79": 2.64, "Br94": -0.63, "Br96": -0.2, "H97": 0.23, "sum over the atoms from the gas": 0.02}, "gap_eV": {"r²SCAN+rVV10": 4.34, "HSE06-D3(BJ)": 5.44}, "dipole_e_Å": -0.4, "other_bonds_since_the_reactants": "Hf79–Br96 formed"}, {"state": "the path's start", "is": "a minimum", "energy_eV": -0.35, "lengths_Å": {"Hf84–Br96": 4.72, "O83–H97": 2.97, "Br96–H97": 1.45, "O83–Hf64": 2.38, "O83–Hf69": 2.21, "O83–Hf84": 2.32}}, {"state": "the saddle", "is": "a saddle", "energy_eV": 0.74, "lengths_Å": {"Hf84–Br96": 3.12, "O83–H97": 1.25, "Br96–H97": 1.65, "O83–Hf64": 2.67, "O83–Hf69": 2.26, "O83–Hf84": 2.65}, "angles_deg": {"H97–Br96–Hf84": 57, "O83–Hf84–Br96": 59, "Br96–H97–O83": 170, "Hf64–O83–H97": 149, "Hf69–O83–H97": 110, "Hf84–O83–H97": 74}, "imaginary_wavenumber_per_cm": 235, "stiff_vibrations_per_cm": [1393, 3632], "bonded_neighbours_Å": {"Hf64": "O82 1.99, O58 2.04, O68 2.17, O57 2.18, O75 2.22, O46 2.25, O83 2.67", "Hf69": "O76 2.08, O80 2.08, O40 2.10, O57 2.15, O67 2.20, O54 2.23, O83 2.26", "O83": "H95 0.97, H97 1.25, Hf69 2.26, Hf84 2.65, Hf64 2.67", "Hf84": "O81 1.94, O68 2.05, O78 2.20, O54 2.36, O83 2.65, Br94 2.54, Br96 3.12", "Br96": "H97 1.65, Hf84 3.12", "H97": "O83 1.25, Br96 1.65"}, "bader_charges_e": {"Hf64": 2.69, "Hf69": 2.71, "O83": -1.29, "Hf84": 2.59, "Br96": -0.52, "H97": 0.45}, "gap_eV": {"r²SCAN+rVV10": 3.59, "HSE06-D3(BJ)": 4.47}, "dipole_e_Å": -0.76}, {"state": "the path's end", "is": "a minimum", "energy_eV": 0.01, "lengths_Å": {"Hf84–Br96": 2.55, "O83–H97": 0.99, "Br96–H97": 2.11, "O83–Hf64": 2.56, "O83–Hf69": 2.36, "O83–Hf84": 3.19}, "stiff_vibrations_per_cm": [1548, 3163, 3575], "bonded_neighbours_Å": {"Hf64": "O82 1.99, O58 2.03, O68 2.16, O57 2.19, O75 2.21, O46 2.27, O83 2.56", "Hf69": "O40 2.07, O67 2.07, O80 2.10, O76 2.13, O57 2.16, O54 2.23, O83 2.36", "O83": "H95 0.98, H97 0.99, Hf69 2.36, Hf64 2.56", "Hf84": "O81 1.91, O68 2.03, O78 2.14, O54 2.22, Br96 2.55", "Br96": "Hf84 2.55", "H97": "O83 0.99"}, "bader_charges_e": {"Hf64": 2.69, "Hf69": 2.7, "O83": -1.29, "Hf84": 2.58, "Br96": -0.58, "H97": 0.63}, "gap_eV": {"r²SCAN+rVV10": 3.65, "HSE06-D3(BJ)": 4.54}, "dipole_e_Å": -0.48, "other_bonds_since_the_reactants": "Hf71–Br94 formed, and Hf84–Br94 parted"}, {"state": "the surface after the step", "is": "a minimum", "lengths_Å": {"Hf84–Br96": 2.62}, "bonded_neighbours_Å": {"Hf64": "O82 1.97, O58 2.02, O75 2.17, O57 2.18, O68 2.24, O46 2.29, Br96 3.25", "Hf69": "O40 2.07, O67 2.08, O80 2.09, O76 2.09, O57 2.16, O54 2.29, Br96 2.93", "Hf84": "O81 1.95, O68 2.00, O54 2.11, O78 2.16, Br96 2.62", "Br96": "Hf84 2.62, Hf69 2.93, Hf64 3.25"}, "bader_charges_e": {"Hf64": 2.68, "Hf69": 2.66, "Hf84": 2.62, "Br96": -0.61}, "gap_eV": {"r²SCAN+rVV10": 3.41, "HSE06-D3(BJ)": 4.27}, "band_edges_from_the_vacuum_eV": {"r²SCAN+rVV10": {"highest_filled": -6.62, "lowest_empty": -3.21}, "HSE06-D3(BJ)": {"highest_filled": -7.13, "lowest_empty": -2.86}}, "dipole_e_Å": -0.53, "other_bonds_since_the_reactants": "Hf64–Br96, Hf69–Br96 and Hf71–Br94 formed, and Hf84–Br94 parted"}, {"state": "the leaving gas", "is": "a molecule of H₂O", "lengths_Å": {"O83–H97": 0.96}, "stiff_vibrations_per_cm": [1642, 3812, 3912], "bonded_neighbours_Å": {"O83": "H97 0.96, H95 0.96", "H97": "O83 0.96"}, "bader_charges_e": {"O83": -1.14, "H97": 0.57}, "homo_lumo_gap_eV": {"r²SCAN+rVV10": 7.22, "HSE06-D3(BJ)": 7.97}}]}, "structures": {"about": "Positions in Å of the reacting groups and the atoms that hold them, with the vacuum along +z. The minima and saddles are r²SCAN+rVV10's. The slab is periodic in its plane, so two bonded atoms may be printed a cell apart.", "the path's start": "O40 -1.65 8.08 12.82; O46 2.83 10.20 12.52; O54 0.48 6.88 14.00; O57 0.46 9.89 13.75; O58 4.19 11.11 14.50; Hf64 2.36 10.19 14.81; O67 -3.12 8.66 14.91; O68 3.00 8.14 14.28; Hf69 -0.90 8.55 14.74; O75 1.23 12.07 15.09; O76 -1.39 10.44 15.43; O78 0.94 4.92 15.82; O80 -1.51 6.78 15.64; O81 3.45 5.26 15.22; O82 3.06 10.61 16.62; O83 0.95 8.64 15.94; Hf84 2.13 6.71 15.43; Br94 2.74 7.00 17.92; H95 0.92 8.87 16.88; Br96 -0.76 8.20 18.86; H97 0.52 7.54 18.67", "the saddle": "O40 -1.66 8.08 12.80; O46 2.84 10.20 12.52; O54 0.46 6.93 14.09; O57 0.47 9.87 13.77; O58 4.23 11.08 14.49; Hf64 2.40 10.20 14.72; O67 -3.13 8.67 14.89; O68 2.90 8.14 14.29; Hf69 -0.94 8.55 14.72; O75 1.21 12.04 15.07; O76 -1.40 10.45 15.42; O78 1.02 4.87 15.78; O80 -1.54 6.79 15.65; O81 3.50 5.23 15.15; O82 3.00 10.65 16.57; O83 0.74 8.74 16.22; Hf84 2.27 6.67 15.58; Br94 3.87 7.55 17.34; H95 0.90 9.52 16.79; Br96 0.58 6.65 18.20; H97 0.58 7.91 17.13", "the path's end": "O40 -1.64 8.08 12.75; O46 2.84 10.19 12.53; O54 0.43 6.92 14.13; O57 0.45 9.87 13.77; O58 4.19 11.10 14.52; Hf64 2.38 10.21 14.76; O67 -3.05 8.76 14.79; O68 2.83 8.14 14.31; Hf69 -1.00 8.54 14.66; O75 1.20 12.04 15.13; O76 -1.39 10.49 15.45; O78 0.93 4.88 15.81; O80 -1.64 6.81 15.65; O81 3.49 5.13 15.35; O82 3.07 10.44 16.61; O83 0.60 9.16 16.28; Hf84 2.21 6.55 15.42; Br94 5.41 7.98 16.28; H95 0.17 9.99 16.56; Br96 2.12 7.12 17.90; H97 1.05 8.73 17.05"}, "notes_on_the_results": {"doubts": ["In the adsorbed complex, from which the barrier counts, the gas is bonded to Hf79 and not to the reacting site. It binds there by 0.71 eV in r²SCAN+rVV10, so much of that value may be its release, and not the reaction's own barrier."]}, "run_times": ["search for the lowest product with the learned potential PET-MAD and D3(BJ), 2 runs (95 to 97 atoms): 308 to 414 s each on 16 vCPUs (AMD EPYC).", "r²SCAN+rVV10 relaxation, with the learned potential PET-MAD choosing the steps, 14 runs (93 to 97 atoms): 54 to 279 s each on 16 vCPUs (AMD EPYC, Intel Xeon, Intel Xeon 6975P-C).", "r²SCAN+rVV10 single point, with a search for lower electronic states, 17 runs (93 to 97 atoms): 93 to 835 s each on 16 vCPUs (AMD EPYC, AMD EPYC 9755, Intel Xeon, Intel Xeon 6975P-C).", "r²SCAN+rVV10 relaxation of a molecule in the DFT code, with the learned potential PET-MAD choosing the steps, 2 runs (2 to 3 atoms): 13 to 19 s each on 8 vCPUs (AMD EPYC, AMD EPYC 9755).", "r²SCAN+rVV10 single point of a molecule in the DFT code, with a search for lower electronic states, 2 runs (2 to 3 atoms): 16 to 41 s each on 8 vCPUs (AMD EPYC, Intel Xeon).", "relaxations with the learned potential PET-MAD and D3(BJ), 2 runs (94 to 95 atoms): 112 to 185 s each on 8 vCPUs (AMD EPYC, Intel Xeon).", "search for the step's paths with the learned potential PET-MAD and D3(BJ) (97 atoms): 1,797 s on 16 vCPUs (Intel Xeon).", "starts for a second search with the learned potential PET-MAD and D3(BJ) (97 atoms): 288 s on 8 vCPUs (AMD EPYC).", "searches for saddles and their ends with a learned potential, and not DFT (97 atoms): 31 s on one shared H100.", "single points on a second search's paths with the learned potential PET-MAD and D3(BJ) (97 atoms): 179 s on 4 vCPUs (AMD EPYC).", "r²SCAN+rVV10 search for saddles and their ends in the DFT code, with the learned potential PET-MAD choosing the steps (97 atoms): 2,230 s on 16 vCPUs (Intel Xeon 6975P-C).", "first guesses at the step's saddles with the learned potential PET-MAD and D3(BJ) (97 atoms): 300 s on 16 vCPUs (AMD EPYC).", "relaxations with a learned potential, and not DFT (94 atoms): 31 s on one shared H100.", "checks of the proposed structures with the learned potential PET-MAD and D3(BJ) (97 atoms): 28 s on 8 vCPUs (Intel Xeon).", "rev-vdW-DF2 single point, with a search for lower electronic states, 2 runs (94 to 95 atoms): 56 to 59 s each on 16 vCPUs (AMD EPYC, Intel Xeon).", "RPBE single point, with a search for lower electronic states, 2 runs (94 to 95 atoms): 48 to 59 s each on 16 vCPUs (AMD EPYC, Intel Xeon).", "HSE06-D3(BJ) single point, with a search for lower electronic states, 2 runs (94 to 95 atoms): 437 to 481 s each on 16 vCPUs (AMD EPYC).", "ωB97M-V single point, with a search for lower electronic states, 2 runs (94 to 95 atoms): 1,432 to 2,720 s each on 16 vCPUs (AMD EPYC, Intel Xeon).", "rev-vdW-DF2 single point of a molecule in the DFT code, with a search for lower electronic states, 2 runs (2 to 3 atoms): 11 to 47 s each on 8 vCPUs (AMD EPYC, Intel Xeon).", "RPBE single point of a molecule in the DFT code, with a search for lower electronic states, 2 runs (2 to 3 atoms): 6 to 66 s each on 8 vCPUs (AMD EPYC, Intel Xeon).", "HSE06-D3(BJ) single point of a molecule in the DFT code, with a search for lower electronic states, 2 runs (2 to 3 atoms): 13 to 30 s each on 8 vCPUs (AMD EPYC, Intel Xeon).", "ωB97M-V single point of a molecule in the DFT code, with a search for lower electronic states, 2 runs (2 to 3 atoms): 33 to 120 s each on 8 vCPUs (AMD EPYC, Intel Xeon).", "rev-vdW-DF2 single points on 4 structures in the DFT code, with a search for lower electronic states (97 atoms): 196 s on 16 vCPUs (AMD EPYC).", "RPBE single points on 4 structures in the DFT code, with a search for lower electronic states (97 atoms): 261 s on 16 vCPUs (Intel Xeon).", "HSE06-D3(BJ) single points on 4 structures in the DFT code, with a search for lower electronic states (97 atoms): 1,699 s on 16 vCPUs (AMD EPYC).", "ωB97M-V single points on 4 structures in the DFT code, with a search for lower electronic states (97 atoms): 13,822 s on 16 vCPUs (Intel Xeon).", "r²SCAN+rVV10 force constants by finite differences in the DFT code, 5 runs (94 to 97 atoms): 486 to 2,120 s each on 16 vCPUs (AMD EPYC, Intel Xeon).", "r²SCAN+rVV10 force constants by finite differences in the DFT code, 2 runs (2 to 3 atoms): 20 to 161 s each on 8 vCPUs (AMD EPYC, Intel Xeon)."]}